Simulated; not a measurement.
{"molecule": "NHCl", "what": "The cross section and rate for the ionisation of chlorohydridonitrogen by electrons, with its polarisability, in the gas", "formula": "HClN", "about": "Each species is calculated as one molecule in vacuum, in its lowest form found. Molecules are chosen to fill series, and some have never been made.", "series": ["The ions of MHCl, in the gas", "The ions of NClX, in the gas", "The ions of NHX, in the gas", "The ions of NHₙCl, in the gas", "The ions of NH₂₋ₙClₙ, in the gas", "The ions of NHClₙ, in the gas"], "method": {"structure": "The lowest form found of the neutral, a doublet, from starts that the learned potential OrbMol-v2 proposed. It was relaxed in ωB97X-D3(BJ), in PySCF.", "cross_section": "The binary-encounter-Bethe (BEB) model of Kim and Rudd (Phys. Rev. A 50, 3954), a formula with no fitted constant, on the binding and kinetic energies of Hartree–Fock orbitals from PySCF 2.15.1. Those are in def2-TZVP. The level with the largest share (82%) of the orbital that ωB97X-D3(BJ)'s ion lacks is moved to ωB97M-V's vertical ionisation energy, as is any that lies above that, and the others keep Hartree–Fock's energies, which are often too deep. The rates depend strongly on those levels, so they're rougher than the peak. It's the total over all the ions that a collision gives, but leaves out excitation followed by autoionisation. Orbitals of like energies are listed together. Atoms beyond Ne have that basis uncontracted, and SBKJC core potentials, after Huo and Kim (Chem. Phys. Lett. 319, 576). Ionisation from those cores is left out.", "on_G₀W₀'s_levels": "The same sum, on ωB97X-D3(BJ)'s orbitals in that basis, with their binding energies from PySCF's G₀W₀ (density-fitted, by analytic continuation), and with no level moved. Each estimates a band of the photoelectron spectrum, without spin–orbit coupling, though beyond about 20 eV a real band often breaks up into satellites. Levels that DFT puts deeper than 40 eV only keep DFT's energies, and are marked so. A level's make-up is Löwdin's, in the free atoms' orbitals. Each spin has levels of its own, which only roughly stand for the ion's multiplets.", "dipole_and_polarisability": "ωB97M-V without its VV10 term, in PySCF, with all electrons in x2c-TZVPPall and diffuse functions. The polarisability is the electronic part alone, from the dipole in small static fields."}, "checks_against_measurements": ["On 13 measured peak cross sections of main-group molecules (etchants, CO2 and halides of Si, Ga, Ge and Sn), BEB on Hartree–Fock's levels is off by a mean of 1.54 Å² (20.6%), and it misses the limits that were set beforehand (20% in values, 50% in their differences, and 85% of those with the right sign). Its mean signed error is -9.8%, and its largest is 3.71 Å². Its differences between related molecules are 38% off, and 10 of the 11 that are clearly not zero have the right sign. On those 13, BEB on G₀W₀'s levels is off by 22.7%, and misses the limits too. On 7 more (alcohols, oxides of nitrogen and C2H2), which are too few to judge, the two are off by 12.5% and 20.6%, or 16.1% and 19.5% with a rough value for SiMe4.", "The rates, and the cross sections away from the peak, aren't checked.", "On 240 measured photoelectron bands up to 20 eV, of 50 small closed-shell molecules with no metal (matched in order), G₀W₀ is off by a mean of 0.24 eV (1.6%) and at most 1.0 eV, which passes the limit of 3% that was set beforehand. On 58 measured first bands of closed shells, many with heavy atoms, G₀W₀ is off by a mean of 0.15 eV (1.3%) and at most 0.5 eV, which passes the limit of 3% that was set beforehand. Radicals' aren't checked.", "On 16 measured polarisabilities (of hydrides, halides, three metallocenes and OsO4), ωB97M-V is off by a mean of 0.31 Å³ (3.6%), which passes the limit of 6% that was set beforehand, as do its trends. It had no case like this one, so this counts as unchecked."], "doubts": ["Some of these results are doubtful; see the notes after them."], "vertical_ionisation_energy_eV": {"ωB97M-V": 10.74, "PBE0-D3(BJ)": 10.86, "r²SCAN-D4": 10.81, "B2GP-PLYP-D3(BJ)": 10.75, "CCSD(T)": 10.63}, "Hartree–Fock_orbitals_[binding_eV,kinetic_eV,electrons]": [[11.6, 35.3, 1], [12.0, 34.4, 2, "moved to the ionisation energy"], [13.4, 23.1, 1], [14.9, 34.0, 1], [15.5, 36.8, 1], [17.0, 38.9, 1], [17.6, 33.3, 1], [18.2, 35.7, 1], [25.7, 37.0, 1], [27.5, 32.7, 1], [33.3, 28.6, 1], [35.0, 38.9, 1], [425.8, 602.3, 2]], "BEB_cross_section_Å²": {"12 eV": 0.151, "15 eV": 0.67, "20 eV": 1.78, "30 eV": 3.44, "50 eV": 4.88, "70 eV": 5.23, "100 eV": 5.12, "200 eV": 4.09, "500 eV": 2.41, "1000 eV": 1.46}, "its_peak": {"eV": 76, "Å²": 5.24}, "BEB_rate_coefficient_for_Maxwellian_electrons_m³_per_s": {"kT = 2 eV": {"value": 1e-16, "with_the_methods'_highest_and_lowest_ionisation_energies": [9.5e-17, 1e-16]}, "kT = 3 eV": {"value": 9e-16, "with_the_methods'_highest_and_lowest_ionisation_energies": [8.7e-16, 9.3e-16]}, "kT = 5 eV": {"value": 6.3e-15, "with_the_methods'_highest_and_lowest_ionisation_energies": [6.2e-15, 6.4e-15]}, "kT = 10 eV": {"value": 3.4e-14, "with_the_methods'_highest_and_lowest_ionisation_energies": [3.4e-14, 3.5e-14]}}, "on_G₀W₀'s_levels": {"G₀W₀_levels_[binding_eV,kinetic_eV,electrons,make-up]": [[10.9, 42.1, 1, "52% N 2p, 47% Cl 3p"], [11.1, 37.8, 1, "54% Cl 3p, 33% N 2p"], [11.6, 36.4, 1, "62% Cl 3p, 28% N 2p"], [13.3, 24.6, 1, "82% Cl 3p"], [14.1, 33.8, 1, "53% Cl 3p, 36% N 2p"], [14.6, 35.7, 1, "47% Cl 3p, 41% N 2p"], [14.9, 32.0, 1, "52% Cl 3p, 47% N 2p"], [16.8, 33.5, 1, "42% N 2p, 37% Cl 3p"], [17.2, 34.8, 1, "45% N 2p, 34% Cl 3p"], [23.2, 37.4, 1, "40% Cl 3s, 29% N 2s"], [24.1, 36.3, 1, "47% Cl 3s, 26% N 2s"], [29.2, 30.3, 1, "46% Cl 3s, 33% N 2s"], [30.0, 34.5, 1, "40% N 2s, 39% Cl 3s"], [394.2, 601.6, 2, "100% N 1s", "DFT's"]], "BEB_cross_section_Å²": {"12 eV": 0.107, "15 eV": 0.617, "20 eV": 1.84, "30 eV": 3.61, "50 eV": 5.17, "70 eV": 5.53, "100 eV": 5.41, "200 eV": 4.32, "500 eV": 2.53, "1000 eV": 1.53}, "its_peak": {"eV": 76, "Å²": 5.54}, "BEB_rate_coefficient_for_Maxwellian_electrons_m³_per_s": {"kT = 2 eV": 8.9e-17, "kT = 3 eV": 8.7e-16, "kT = 5 eV": 6.4e-15, "kT = 10 eV": 3.6e-14}, "agreement": "Its first level, at 10.90 eV, is 1% above ωB97M-V's vertical ionisation energy without its spin–orbit shift. Its peak is 6% above that on Hartree–Fock's levels, and its rate at kT = 3 eV is 4% below theirs."}, "in_ωB97M-V": {"dipole_moment_D": 1.43, "mean_polarisability_Å³": 3.8}, "atoms_in_ωB97X-D3(BJ)_Å": "N 0.000 0.000 0.000; H -0.317 -0.131 0.970; Cl 1.390 -0.911 -0.076", "notes_on_the_results": {"doubts": ["In the reference determinant of CCSD(T), NHCl⁺ at the neutral's structure is a mixture of spins (⟨S²⟩ is 0.51, against 0.00 for a pure singlet), which makes CCSD(T) less sure."]}, "run_times": ["ωB97X-D3(BJ) relaxations of a neutral species, with its vibrations, and its single points in four functionals and with spin–orbit coupling, and its ions at that structure, its Hartree–Fock orbitals and its dipole in small fields, in PySCF (3 atoms): 77 s on 4 vCPUs (AMD EPYC).", "ωB97X-D3(BJ) single points of a neutral and its cation, with the neutral's Hartree–Fock orbitals and G0W0 levels, in PySCF (3 atoms): 13 s on 4 vCPUs (AMD EPYC)."]}